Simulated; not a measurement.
{"formula": "KAg2AcI6", "space_group": "R-3", "property": "Bader charges", "method": {"name": "r²SCAN+rVV10, with Bader's analysis of the density", "program": "our DFT code", "known_error": "In our tests on over 100 crystals, our DFT code's and VASP's mean charges of an element differed by 0.01 e in the median, and by about 0.3 e at most, in perchlorates, where our DFT code's match a calculation with all the electrons."}, "notes": ["A Bader charge is not an oxidation state: in a salt it's usually smaller, and in an alloy it also counts how the atoms share the space.", "Our own script averages the atoms' charges, and gives any maximum of the density on a bond between two like atoms of a non-metal or metalloid to those atoms.", "The values leave out spin–orbit coupling.", "The remaining notes are on the crystal's structure and ground state.", "r²SCAN+rVV10 puts Cu's and Ag's filled d levels too high, so such a compound's gap is typically 1 to 2 eV too narrow, and can close.", "With spin–orbit coupling a gap in r²SCAN+rVV10 is usually too narrow, so it needn't be nearer the real one than the gap without."], "caution": "The crystal's structure or ground state is in some doubt; see the notes after the results.", "structure": {"cell": {"a": 8.261, "c": 22.307}, "sites": [["K", "3a", 0, 0, 0], ["Ag", "6c", 0, 0, 0.2368], ["Ac", "3b", 0, 0, 0.5], ["I", "18f", 0.0071, 0.3295, 0.4177]], "relaxed_in": "r²SCAN+rVV10", "starting_structure": "a calculated one from the Alexandria database"}, "values": {"mean_charges_e": {"K": 0.82, "Ag": 0.37, "Ac": 2.06, "I": -0.6}, "mean_basin_volumes_Å3": {"K": 22.0, "Ag": 28.8, "Ac": 27.1, "I": 55.4}}, "ground_state": {"method": "r²SCAN+rVV10", "program": "our DFT code", "energy_above_hull_meV_per_atom": 100, "magnetic_order": "none"}, "notes_on_the_results": {"notes": ["The remaining notes are on the crystal's structure and ground state.", "Started from a learned potential's guess instead, DFT relaxes the crystal into another form, with space group R-3 and 41.95 Å³ per atom, which is 29 meV per atom lower, and which the energy above the hull doesn't count."]}, "run_times": {"this_property": ["Our DFT code, r²SCAN+rVV10 single point with Bader charges (10 atoms, 98 k-points): 84 s on 4 vCPUs (Intel Xeon)."]}}